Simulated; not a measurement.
{"formula": "GdScGeH", "space_group": "I4/mmm", "property": "altermagnetism and spin splitting", "method": {"name": "r²SCAN", "program": "dft", "known_error": "Its classing of a given order agreed with a second analysis for all 137 antiferromagnets in our tests, so it is as sure as the calculated order and structure."}, "notes": ["The remaining notes are on the crystal's structure and ground state.", "r²SCAN can choose the wrong magnetic order in a metal."], "caution": "The crystal's structure or ground state is in some doubt; see the notes after the results.", "structure": {"cell": {"a": 4.161, "c": 16.494}, "sites": [["Gd", "4e", 0, 0, 0.183], ["Sc", "4c", 0, 0.5, 0], ["Ge", "4e", 0, 0, 0.3854], ["H", "4d", 0, 0.5, 0.25]], "relaxed_in": "r²SCAN", "starting_structure": "a calculated one from the Open Quantum Materials Database"}, "values": {"is_altermagnet": false, "largest_spin_moment_within_a_sphere_μB": 6.93}, "ground_state": {"method": "r²SCAN", "program": "dft", "energy_above_hull_meV_per_atom": 83, "magnetic_order": "antiferromagnetic", "kind_of_order_is_decided_in_this_method": false}, "notes_on_the_results": {"notes": ["In the calculated order, spins are parallel out to 5.88 Å, and opposed in all of the Gd–Gd pairs at 6.04 Å and in none at 6.94 Å. The real crystal's pattern can be another.", "It isn't an altermagnet, since no symmetry takes one spin's atoms to the other's, though its moments cancel. None of the orders that were searched is one.", "The remaining notes are on the crystal's structure and ground state.", "The magnetic order is undecided, since the lowest states are too close to rank with confidence."]}}